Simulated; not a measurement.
{"formula": "MgCdTe2", "space_group": "R3m", "property": "self-trapping of a carrier as a small polaron", "of": {"carrier": "electron"}, "method": {"name": "r²SCAN+rVV10 supercell at one k-point, searched from several distortions in PBEsol, with the carrier's self-interaction avoided by taking its energy from an orbital of the distorted, neutral cell and its forces from a run with a twentieth of it", "program": "VASP 6.6.1, with our DFT code for the permittivities", "known_error": "In 34 cases in oxides and halides, of which only three were free holes, it agreed with measurement on whether a carrier traps itself."}, "notes": ["A starting distortion around a single atom was calculated for Cd, and for no other element.", "The values leave out spin–orbit coupling.", "The remaining notes are on the crystal's structure and ground state.", "The gap in r²SCAN+rVV10 is typically 20 to 30% too narrow, by our tests.", "With spin–orbit coupling a gap in r²SCAN+rVV10 is usually too narrow, so it needn't be nearer the real one than the gap without."], "values": {"trapping_energy_eV": 0.0}, "structure": {"cell": {"a": 4.585, "c": 22.399}, "sites": [["Mg", "3a", 0, 0, 0], ["Cd", "3a", 0, 0, 0.4986], ["Te", "3a", 0, 0, 0.3725], ["Te", "3a", 0, 0, 0.8755]], "relaxed_in": "r²SCAN+rVV10", "starting_structure": "a calculated one from the Alexandria database"}, "ground_state": {"method": "r²SCAN+rVV10", "program": "our DFT code", "energy_above_hull_meV_per_atom": 2, "magnetic_order": "none"}, "notes_on_the_results": {"notes": ["The supercell has 48 atoms, and its images lie 12.1 Å apart. In that cell, at one mean-value k-point, away from Γ, VASP relaxed one starting distortion with PBEsol, in which it never bound the electron, and then that one with r²SCAN+rVV10. In r²SCAN+rVV10, at that k-point, the undistorted cell's lowest empty orbital is 57% on Te and 39% on Cd, counting only what lies within spheres about the atoms, which would miss much of it if it is s-like.", "No self-trapped electron was found. From the likeliest starting structure it spread too far to count as localised in both functionals, even when the forces that it exerts on the atoms were artificially increased. So the trapping energy is given as 0. A large polaron, wider than the cell, isn't ruled out."]}, "run_times": {"this_property": ["Our DFT code, r²SCAN single point, 2 runs (4 atoms): 4 s (64 k-points) and 8 s (256 k-points) on 4 vCPUs (AMD EPYC).", "Our DFT code, r²SCAN single point with band energies, 2 runs (4 atoms, 64 k-points): 5 s (bands at 3 k-points) and 11 s (bands at 68 k-points) on 4 vCPUs (AMD EPYC).", "Our DFT code, r²SCAN DFPT Γ-point phonons, permittivity and Born charges with their ground state (4 atoms, 108 k-points, 500-point k-mesh for the density and further k-points of its own for the field's response): 48 s on 4 vCPUs (AMD EPYC).", "pydefect, finite-size charge corrections: 2 s on 4 vCPUs (AMD EPYC)."]}}